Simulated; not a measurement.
{"title": "On amorphous ZrF₄, one Zr atom takes 4 CH₃ in exchange for the surface's halide", "sort": "ligand exchange", "process": "A model of a step in thermal atomic layer etching. Materials and reagents are varied systematically, so this pair needn't be a known or workable etch.", "surface": "amorphous ZrF₄. The reacting atom is one of the top Zr atoms, chosen for its low coordination. It starts with 6 F as neighbours, of which 1 F is terminal.", "notation": "Each energy is that of its equation's right side less the left, so it's negative where energy is released. What isn't in square brackets is a gas.", "series": [{"series": "On fluorides and fluorinated surfaces, a metal atom takes 4 CH₃ in exchange for the surface's halide", "what_changes": "the surface", "here": "amorphous ZrF₄"}, {"series": "On surfaces of ZrF₄, a metal atom takes 4 CH₃ in exchange for the surface's halide", "what_changes": "the face or the site", "here": "amorphous ZrF₄"}, {"series": "On amorphous ZrF₄, one Zr atom takes 4 of an anionic ligand in exchange for the surface's halide", "what_changes": "the ligand", "here": "CH₃"}, {"series": "On amorphous ZrF₄, one Zr atom takes one CH₃ after another", "what_changes": "their number", "here": 4}, {"series": "On fluorides and fluorinated surfaces, a metal atom takes as many CH₃ as its valence", "what_changes": "the surface", "here": "amorphous ZrF₄"}], "method": {"slab": "The slab is the lowest of 16 melts that were quenched within about 25 ps by the learned potential PET-MAD with D3(BJ). Both its sides were relaxed in r²SCAN+rVV10 before its lowest atoms were held. For this record DFT relaxed all but the 29 held atoms of the slab's 105 (Zr₂₁F₈₄), in a periodic cell of 11.80 by 11.80 Å at 90° (1.39 nm²) that is 32.5 Å high.", "dft": "Plane-wave PAW DFT in our DFT code, with a cutoff of 570 eV (around which the plane waves fade out), the Γ point alone, Gaussian smearing of 0.02 eV and a dipole correction. Each gas is one molecule in a box, at the same cutoff. Structures were converged on r²SCAN+rVV10's own forces, to 0.03 eV/Å unless a doubt says otherwise, by our optimiser, in which a learned potential only chooses the next point. Each energy is then a single point with a search for lower electronic states, magnetic ones included. The values in HSE06-D3(BJ), rev-vdW-DF2, RPBE and ωB97M-V are such single points on r²SCAN+rVV10's structures, and not those methods' own minima or saddles. RPBE has no dispersion term, so can put a state that dispersion binds, as it does a large adsorbed molecule, far too high.", "search": "Each changed surface was searched with the potential PET-MAD-S 1.6, learned from r²SCAN without spin, with D3(BJ) added, in 432 to 480 relaxations from random starts, short hot dynamics, ligands placed anew and hops of anions. Only forms in which every ligand is whole and bonded to the reacting atom, and no other metal atom has moved by over 1.6 Å, were counted. Those counts include a deeper search, from new starts and with more moves of anions, for the surface with 3 CH₃ on its Zr atom and 3 F fewer, the surface with 4 CH₃ on its Zr atom and 4 F fewer and the surface without its Zr atom and 4 F. For the surface with 4 CH₃ on its Zr atom and 4 F fewer, DFT also relaxed a form that was found from another start, or on the matching slab of Hf. Molecules' shapes and spins were searched with the learned potential OrbMol-v2. DFT relaxed the lowest one or few of each, and its own lowest is given. A lower form may exist."}, "known_errors": ["This sort missed our check against the temperatures at which chlorosilanes and TiCl₄ begin to etch fluoride powders, which tests only an order. Over 17 cases, the energy of an atom's whole removal from one flat face in r²SCAN+rVV10 put 28 of 38 like pairs (74%) in the measured order, where the mark was 75% and chance gives 50%. Those cases rest on seven slabs, and no other ligand or sort of surface was tested.", "Those repeats were made without any deeper search. On halides, slabs with 1.5 to 2.1 times the atoms changed 12 cases' energies by 0.076 eV on average (2.1% of their mean size), and by at most 0.22. VASP, on the same structures and where it found the same total moments, changed 26 cases' energies by 0.035 eV on average (1.3% of their mean size), and by at most 0.18. A finer k-mesh changed 24 cases' energies by 0.007 eV on average (0.2% of their mean size), and by at most 0.08.", "With two or more ligands on the atom, one search alone can miss a far lower form. ", "Molecules and crystals passed our check of the changes between like cases, against measured or tabulated enthalpies, which include the vibrations that these energies lack. r²SCAN+rVV10's mean errors, with their shares of the enthalpies' mean size, were 0.17 eV (5%) for 19 sublimations of halides, 0.10 eV (9%) for 13 gaseous dimers and adducts, 0.31 eV (33%) for 9 gas reactions that each exchange two to four F for Cl (half of it from InF₃ alone) and 0.33 eV (35%) for 4 reactions that form gaseous acetylacetonates. In the first two groups its values mostly lie above the enthalpies. On r²SCAN+rVV10's structures the four shares were 4, 8, 50 and 52% in HSE06-D3(BJ); 11, 10, 39 and 46% in rev-vdW-DF2; 43, 42, 41 and 53% in RPBE; 4, 5, 35 and 24% in ωB97M-V.", "Energies are electronic ones, extrapolated to no smearing, with no zero-point, thermal or entropy terms and no spin–orbit coupling. They hold for this slab and coverage, and the slab's size wasn't varied for this case.", "These are differences between minima. No barrier was calculated, nor any decomposition of the ligands, and each gas is the one written molecule, though some would condense or form larger ones."], "doubts": ["An amorphous surface has many unlike sites, and this is one site of one small model."], "values": [{"quantity": "energy to take up the last ligand from its acid", "definition": "[the surface with 3 CH₃ on its Zr atom and 3 F fewer] + CH₄ → [the surface with 4 CH₃ on its Zr atom and 4 F fewer] + HF", "eV": {"r²SCAN+rVV10": 3.1, "HSE06-D3(BJ)": 2.93, "rev-vdW-DF2": 3.01, "RPBE": 3.22, "ωB97M-V": 3.11}, "agreement": "The 4 methods with dispersion agree on the sign, and span 0.18 eV, or 6% of r²SCAN+rVV10's value. RPBE, without dispersion, has the same sign as r²SCAN+rVV10."}, {"quantity": "energy for the atom to leave with its ligands", "definition": "[the surface with 4 CH₃ on its Zr atom and 4 F fewer] → [the surface without its Zr atom and 4 F] + Zr(CH₃)₄", "eV": {"r²SCAN+rVV10": 1.9, "HSE06-D3(BJ)": 1.9, "rev-vdW-DF2": 1.47, "RPBE": -0.08, "ωB97M-V": 1.82}, "agreement": "The 4 methods with dispersion agree on the sign, and span 0.43 eV, or 23% of r²SCAN+rVV10's value. RPBE, without dispersion, has the opposite sign to r²SCAN+rVV10."}, {"quantity": "energy for the atom to leave as its plain halide", "definition": "[the starting surface] → [the surface without its Zr atom and 4 F] + ZrF₄", "eV": {"r²SCAN+rVV10": 2.97, "HSE06-D3(BJ)": 2.73, "rev-vdW-DF2": 2.39, "ωB97M-V": 2.97}}, {"quantity": "energy of the whole removal from this site", "definition": "[the starting surface] + 4 CH₄ → [the surface without its Zr atom and 4 F] + Zr(CH₃)₄ + 4 HF", "eV": {"r²SCAN+rVV10": 12.98, "HSE06-D3(BJ)": 12.25, "rev-vdW-DF2": 12.21, "RPBE": 11.11, "ωB97M-V": 12.81}, "agreement": "The 4 methods with dispersion agree on the sign, and span 0.77 eV, or 6% of r²SCAN+rVV10's value. RPBE, without dispersion, has the same sign as r²SCAN+rVV10."}, {"quantity": "energy to take up the last ligand from another reagent", "definition": "[the surface with 3 CH₃ on its Zr atom and 3 F fewer] + Al(CH₃)₃ → [the surface with 4 CH₃ on its Zr atom and 4 F fewer] + AlF(CH₃)₂", "eV": {"r²SCAN+rVV10": 0.93, "HSE06-D3(BJ)": 0.89, "rev-vdW-DF2": 0.91, "ωB97M-V": 0.99}}, {"quantity": "energy of the whole removal from this site by that reagent", "definition": "[the starting surface] + 4 Al(CH₃)₃ → [the surface without its Zr atom and 4 F] + Zr(CH₃)₄ + 4 AlF(CH₃)₂", "eV": {"r²SCAN+rVV10": 4.3, "HSE06-D3(BJ)": 4.1, "rev-vdW-DF2": 3.8, "ωB97M-V": 4.35}}], "notes": ["In the search for the surface with 3 CH₃ on its Zr atom and 3 F fewer, the learned potential met a form 3.29 eV below its own lowest, in which a ligand broke up or bonded to another atom than a metal's, and which DFT didn't calculate. That potential is unreliable where electrons pass to such a metal: it put a hydride on ZrF₄ 2.2 eV lower with its H moved to an F, which in r²SCAN+rVV10 is 2.7 eV higher.", "With 3 CH₃, a form with a ligand on a neighbouring atom may lie lower.", "In the search for the surface with 4 CH₃ on its Zr atom and 4 F fewer, the learned potential met a form 2.42 eV below the given one, in which a ligand broke up or bonded to another atom than a metal's, and which DFT didn't calculate. That potential is unreliable where electrons pass to such a metal: it put a hydride on ZrF₄ 2.2 eV lower with its H moved to an F, which in r²SCAN+rVV10 is 2.7 eV higher.", "With 4 CH₃, a form with a ligand on a neighbouring atom may lie lower.", "With 4 CH₃, a ligand is mainly bonded to a neighbouring Zr atom."], "states": {"about": "All of these are r²SCAN+rVV10's, unless a key names another method. An atom's number is its place in the cell, and a bonded neighbour is any atom within about 1.3 times the sum of the covalent radii. A slab's gap and edges are those of the whole thin slab at its k-points, surface states and underside included, so they aren't the material's own. Where a molecule has no bound empty level, its LUMO is a state of its box. The dipole is the whole cell's, and is positive where its positive end is on top. Numbers differ from state to state. Positions are those of the reacting atom, its ligands and their bonded neighbours, or of the atoms around a vacancy, with the vacuum along +z.", "each": [{"state": "the starting surface", "formula": "Zr₂₁F₈₄", "bonded_neighbours_Å": {"Zr91": "F26 1.87, F61 2.02, F31 2.03, F56 2.04, F35 2.05, F71 2.12"}, "bonds_that_tie_it_to_the_surface_Å": {"Zr91": [2.02, 2.03, 2.04, 2.05, 2.12]}, "bader_charges_e": {"Zr91": 2.89}, "gap_eV": {"r²SCAN+rVV10": 5.57, "HSE06-D3(BJ)": 7.06}, "band_edges_from_the_vacuum_eV": {"r²SCAN+rVV10": {"highest_filled": -10.66, "lowest_empty": -5.09}, "HSE06-D3(BJ)": {"highest_filled": -11.84, "lowest_empty": -4.78}}, "dipole_e_Å": -0.31, "positions_Å": "F26 0.28 5.49 17.56; F31 -1.58 5.10 15.17; F35 2.39 5.20 15.39; F56 0.40 7.38 15.39; F61 0.55 3.36 15.47; F71 0.56 5.50 13.59; Zr91 0.37 5.36 15.69"}, {"state": "the surface with 3 CH₃ on its Zr atom and 3 F fewer", "formula": "Zr₂₁C₃H₉F₈₁", "other_starts_relaxed_by_dft_lie_higher_by_eV": [0.01, 0.02, 0.12], "bonded_neighbours_Å": {"Zr88": "F30 2.07, F53 2.19, F58 2.27, F68 2.33, C111 2.21, C103 2.23, C107 2.61, H110 2.34, H108 2.36"}, "bonds_that_tie_it_to_the_surface_Å": {"Zr88": [2.07, 2.19, 2.27, 2.33]}, "ligands'_bonds_to_metal_atoms_Å": ["CH₃: C103–Zr88 2.23", "CH₃: C107–Zr88 2.61, C107–Zr92 2.26", "CH₃: C111–Zr88 2.21"], "rise_from_its_starting_place_Å": 0.29, "bader_charges_e": {"Zr88": 2.48, "C103": -0.47, "C107": -0.55, "C111": -0.45, "sum over the ligands": -1.4}, "gap_eV": {"r²SCAN+rVV10": 2.09, "HSE06-D3(BJ)": 3.04}, "dipole_e_Å": -0.11}, {"state": "the surface with 4 CH₃ on its Zr atom and 4 F fewer", "formula": "Zr₂₁C₄H₁₂F₈₀", "other_starts_relaxed_by_dft_lie_higher_by_eV": [0.71], "bonded_neighbours_Å": {"Zr87": "F30 2.09, F58 2.15, F67 2.58, C102 2.22, C106 2.23, C114 2.50, C110 2.68"}, "bonds_that_tie_it_to_the_surface_Å": {"Zr87": [2.09, 2.15, 2.58]}, "ligands'_bonds_to_metal_atoms_Å": ["CH₃: C102–Zr87 2.22", "CH₃: C106–Zr87 2.23", "CH₃: C110–Zr87 2.68, C110–Zr91 2.26", "CH₃: C114–Zr82 2.32, C114–Zr87 2.50"], "rise_from_its_starting_place_Å": 0.53, "bader_charges_e": {"Zr87": 2.4, "C102": -0.47, "C106": -0.46, "C110": -0.53, "C114": -0.6, "sum over the ligands": -1.89}, "gap_eV": {"r²SCAN+rVV10": 2.37, "HSE06-D3(BJ)": 3.34}, "band_edges_from_the_vacuum_eV": {"r²SCAN+rVV10": {"highest_filled": -6.9, "lowest_empty": -4.53}, "HSE06-D3(BJ)": {"highest_filled": -7.54, "lowest_empty": -4.2}}, "dipole_e_Å": 0.1}, {"state": "CH₄", "formula": "CH₄", "bonded_neighbours_Å": {"H1": "C2 1.09"}, "bader_charges_e": {"H1": -0.01, "C2": 0.02}}, {"state": "HF", "formula": "HF", "bonded_neighbours_Å": {"H1": "F2 0.92"}, "bader_charges_e": {"H1": 0.72, "F2": -0.72}}, {"state": "the surface without its Zr atom and 4 F", "formula": "Zr₂₀F₈₀", "other_starts_relaxed_by_dft_lie_higher_by_eV": [0.04, 0.15, 0.18, 0.2], "bonded_neighbours_Å": {"F26": "Zr81 1.88", "F67": "Zr86 2.07, Zr82 2.27", "Zr81": "F26 1.88, F5 2.03, F22 2.06, F23 2.13, F55 2.13, F24 2.14, F15 2.39", "Zr82": "8 F at 1.87 to 2.27", "Zr86": "8 F at 2.04 to 2.71", "F34": "Zr90 1.88", "Zr100": "F20 1.88, F30 1.91, F47 2.07, F39 2.08, F45 2.10, F68 2.21", "Zr91": "F40 1.86, F33 2.06, F15 2.08, F19 2.12, F18 2.14, F1 2.26, F58 2.27"}, "gap_eV": {"r²SCAN+rVV10": 5.75, "HSE06-D3(BJ)": 7.24}, "dipole_e_Å": -0.05, "positions_Å": "F26 10.08 4.78 15.34; F34 16.35 15.96 15.55; F67 12.20 6.80 13.77; Zr81 9.21 3.91 13.92; Zr82 11.97 9.03 14.14; Zr86 11.76 6.28 11.81; Zr91 7.92 8.02 14.15; Zr100 13.15 12.91 14.83"}, {"state": "Zr(CH₃)₄", "formula": "ZrC₄H₁₂", "bonded_neighbours_Å": {"Zr1": "C2 2.22, C14 2.22, C6 2.22, C10 2.22"}, "bader_charges_e": {"Zr1": 2.2, "C2": -0.52, "C6": -0.52, "C10": -0.52, "C14": -0.52}, "homo_lumo_gap_eV": {"r²SCAN+rVV10": 4.87, "HSE06-D3(BJ)": 5.87}, "positions_Å": "Zr1 8.89 8.48 8.86; C2 8.37 10.13 7.47; H3 7.46 9.90 6.90; H4 8.20 11.07 8.02; H5 9.17 10.31 6.75; C6 10.84 7.61 8.26; H7 10.77 6.52 8.14; H8 11.19 8.03 7.32; H9 11.61 7.80 9.02; C10 7.32 6.92 8.77; H11 7.73 5.96 8.41; H12 6.87 6.74 9.75; H13 6.51 7.20 8.08; C14 9.03 9.27 10.92; H15 8.90 10.36 10.95; H16 8.26 8.83 11.57; H17 10.00 9.04 11.37"}, {"state": "ZrF₄", "formula": "ZrF₄", "bonded_neighbours_Å": {"Zr1": "F5 1.90, F3 1.90, F2 1.90, F4 1.90"}, "bader_charges_e": {"Zr1": 2.75, "F5": -0.69}}, {"state": "Al(CH₃)₃", "formula": "AlC₃H₉", "bonded_neighbours_Å": {"Al1": "C2 1.95, C10 1.95, C6 1.95"}, "bader_charges_e": {"Al1": 2.35, "C10": -0.75}}, {"state": "AlF(CH₃)₂", "formula": "AlC₂H₆F", "bonded_neighbours_Å": {"Al1": "F2 1.66, C3 1.94, C7 1.94"}, "bader_charges_e": {"Al1": 2.41, "F2": -0.89, "C7": -0.77}}]}, "run_times": ["r²SCAN+rVV10 relaxation in our DFT code, with the learned potential PET-MAD choosing the steps, 20 runs (100 to 117 atoms): 66 to 749 s each on 16 vCPUs (AMD EPYC, AMD EPYC 9755, Intel Xeon).", "r²SCAN+rVV10 single point in our DFT code, with a search for lower electronic states, 20 runs (100 to 117 atoms): 83 to 688 s each on 16 vCPUs (AMD EPYC, AMD EPYC 9755, Intel Xeon).", "search for low forms with the learned potential PET-MAD and D3(BJ), 12 runs (100 to 117 atoms): 1,043 to 4,433 s each on 16 vCPUs (AMD EPYC, Intel Xeon).", "rev-vdW-DF2 single point in our DFT code, with a search for lower electronic states, 5 runs (100 to 117 atoms): 57 to 153 s each on 16 vCPUs (AMD EPYC, Intel Xeon).", "RPBE single point in our DFT code, with a search for lower electronic states, 5 runs (100 to 117 atoms): 38 to 135 s each on 16 vCPUs (AMD EPYC, Intel Xeon).", "HSE06-D3(BJ) single point in our DFT code, with a search for lower electronic states, 5 runs (100 to 117 atoms): 17 to 26 s each on one H100.", "ωB97M-V single point in our DFT code, with a search for lower electronic states, 5 runs (100 to 117 atoms): 43 to 83 s each on one H100.", "search for a molecule's low forms with the learned potential OrbMol-v2, 6 runs (2 to 17 atoms): 12 to 33 s each on 8 vCPUs (AMD EPYC, Intel Xeon).", "r²SCAN+rVV10 relaxation of a molecule in our DFT code, with the learned potential OrbMol-v2 choosing the steps, 6 runs (2 to 17 atoms): 12 to 104 s each on 16 vCPUs (AMD EPYC).", "r²SCAN+rVV10 single point of a molecule in our DFT code, with a search for lower electronic states, 6 runs (2 to 17 atoms): 32 to 111 s each on 8 vCPUs (AMD EPYC).", "rev-vdW-DF2 single point of a molecule in our DFT code, with a search for lower electronic states, 6 runs (2 to 17 atoms): 18 to 59 s each on 8 vCPUs (AMD EPYC).", "RPBE single point of a molecule in our DFT code, with a search for lower electronic states, 6 runs (2 to 17 atoms): 9 to 34 s each on 8 vCPUs (AMD EPYC).", "HSE06-D3(BJ) single point of a molecule in our DFT code, with a search for lower electronic states, 4 runs (2 to 13 atoms): 19 to 41 s each on 8 vCPUs (AMD EPYC).", "ωB97M-V single point of a molecule in our DFT code, with a search for lower electronic states, 2 runs (2 to 5 atoms): 66 to 72 s each on 8 vCPUs (AMD EPYC).", "HSE06-D3(BJ) single point of a molecule in our DFT code, with a search for lower electronic states, 2 runs (5 to 17 atoms): 12 to 13 s each on one H200.", "ωB97M-V single point of a molecule in our DFT code, with a search for lower electronic states, 4 runs (5 to 17 atoms): 14 to 19 s each on one H200.", "a run of our DFT code that needed more memory, 2 runs (10 to 13 atoms): 31 to 49 s each on 8 vCPUs (AMD EPYC)."]}